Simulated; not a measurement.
{"formula": "K2Pr2IrO7", "space_group": "R-3c", "property": "magnetic ground state among collinear orders", "method": {"name": "r²SCAN", "program": "our DFT code", "known_error": "On insulators without a U in our tests, it told rightly whether a magnet has a net moment or is an antiferromagnet in 124 of 135, missed measured ordered moments by 0.4 μB on average, and gave an order to 9 of 22 that really have none. Its competing phases and elements may have used any of our builds. Put on one zero, their energies agreed within 0.13 meV per atom in nine of ten, but about one magnetic run in fifty ended in another state."}, "notes": ["The moments are spins alone, and a site's is that within a sphere whose radius is about 0.4 of its atom's shortest bond. That holds only a third to three quarters of a 4d or 5d ion's spin.", "A label such as O2 counts that element's sites, in the structure's order.", "The values with spin–orbit coupling rest on a further run, with no atom moved and the spins started along c. All the others leave it out. That run, and the one without it on the same k-points, are VASP's in r²SCAN, since our DFT code can't add it with our PAW files that hold 4f electrons in the core. VASP's hold them there too.", "Pr is calculated as trivalent, with its 4f electrons held in the core, so their moment and levels are left out. Its PAW file is pslibrary's, regenerated with an added f projector that was set by agreement with VASP.", "Pr's filled 4f level can really lie above the anions' bands, and narrow the gap greatly.", "With spin–orbit coupling a gap in r²SCAN is usually too narrow, so it needn't be nearer the real one than the gap without.", "The ground state's values with spin–orbit coupling are our DFT code's without it, plus the changes that VASP finds in r²SCAN, since our DFT code can't add it with our PAW files that hold 4f electrons in the core.", "The magnetic orders were compared without spin–orbit coupling, which is strong on Ir, and can change which is lowest."], "caution": "Some of these results are doubtful; see the notes after them.", "structure": {"cell": {"a": 5.691, "c": 38.412}, "sites": [["K", "12c", 0, 0, 0.0869], ["Pr", "12c", 0, 0, 0.191], ["Ir", "6b", 0, 0, 0], ["O", "6a", 0, 0, 0.25], ["O", "36f", 0.0142, 0.4357, 0.1939]], "relaxed_in": "r²SCAN", "starting_structure": "a guess, made by putting other elements into another crystal's structure, and relaxing or resizing it with learned potentials"}, "values": {"magnetic_order_without_4f_moments": "antiferromagnetic", "kind_of_order_is_decided_in_this_method": true, "net_moment_without_4f_moments_μB_per_formula_unit": 0.0, "site_moments_without_4f_moments_μB": {"Ir": [1.17, -1.17], "O2": [0.17, -0.17]}, "with_spin_orbit": {"sizes_of_spin_moments_without_4f_moments_μB": {"Ir": 1.11, "O": {"from": 0.0, "to": 0.17}}}, "without_it_on_the_same_k_points": {"sizes_of_spin_moments_without_4f_moments_μB": {"Ir": 1.18, "O": {"from": 0.0, "to": 0.17}}}, "list_of_orders": [{"order": "the ground state's order (spins opposed in 2/3 of the Ir–Ir pairs at 5.69 Å and 1/3 at 7.20 Å)", "energy_meV_per_magnetic_atom": -13.9}, {"order": "spins opposed in 2/3 of the Ir–Ir pairs at 5.69 Å and half at 7.20 Å", "energy_meV_per_magnetic_atom": -13.5}, {"order": "spins opposed in 2/3 of the Ir–Ir pairs at 5.69 Å and 2/3 at 7.20 Å", "energy_meV_per_magnetic_atom": -13.2}, {"order": "spins opposed in none of the Ir–Ir pairs at 5.69 Å and all at 7.20 Å", "energy_meV_per_magnetic_atom": -0.4}, {"order": "parallel spins", "energy_meV_per_magnetic_atom": 0}]}, "ground_state": {"method": "r²SCAN", "program": "our DFT code", "energy_above_hull_meV_per_atom": 0}, "notes_on_the_results": {"notes": ["By their coarse meshes of k-points, the list's energies can be several meV off.", "Spins are opposed in 2/3 of the Ir–Ir pairs at 5.69 Å and in 1/3 at 7.20 Å. The spins form alternating (012) layers, 4.8 Å apart.", "This is the lowest state found from seven collinear starts. The list's distances and energies, per Ir, are from rougher runs with fewer k-points, on the structure relaxed from parallel spins. With the full k-points, and relaxed only where that promised a gain, this state lies 13.9 meV per Ir below parallel spins. Relaxing this order promised next to no gain, so its structure is the one to which the parallel start relaxed. The list leaves out further states, from −0.2 up.", "The ground state's band edges weren't searched for again with spin–orbit coupling, so its gap with that may be too wide.", "Without a U, the gap in r²SCAN of a compound with moments on an open d shell can be several times too narrow."]}}